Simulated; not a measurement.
{"material": "CuAu(101) on Ga₂O₃(100) (β-gallia structure)", "family": "metal films on oxides and halides", "design": {"metal": "CuAu(101)", "substrate": "Ga2O3(100)"}, "interface": "CuAu(101) on Ga₂O₃(100) (β-gallia structure)", "metal_structure": "L1₀", "model": "A clean film on a clean face, at 0 K. It is strained to a common cell with at least six of its atoms to a layer, and never to a smaller one or a multiple of that, even where the two lattices match, so it usually meets the face at many different sites. The work of adhesion is the work to part them, or twice the metal's surface energy if that is less. The contact angle follows from it by the Young–Dupré equation.", "method": "r²SCAN+rVV10 with PAW at 450 eV, in the DFT code. The learned potential PET-MAD searched for the face's reconstruction and the film's placing, and DFT relaxed the lowest that it found, with the ceramic's lower half held and the film's outer layers rigid. There is no dipole correction. Each material's crystal and surface energy, and an insulator's band edges, were calculated once beforehand, and aren't among this design's timed runs.", "check_against_measurements": {"summary": "The work of adhesion was compared with published wetting, mostly read at second hand (Harding 1970, Ogino 1973, Li 1992, Gladkikh 2015, and others). Nearly all is of liquid drops, whose works were divided by 0.78, the median ratio of the liquids' measured tensions to the calculated surface energies. On 46 pairs, changes were 0.73 J/m² off, against 0.84 for predicting none, but changes of substrate alone were no better than predicting none, and Fe, Co and Ni on silica came out about 1 J/m² too low. So the least change is supported only for a change of metal. A single contact angle, fitted to all pairs, does better, at 0.60. Pairs that reacted in the laboratory were left out, though some are allowed here, such as Ti on MgO. The angle was not scored, and the height and the barrier are unchecked. Three pairs that were found later, on Y₂O₃ and BaTiO₃, were missed by 0.4 to 0.6 J/m², and leave those figures nearly as they are. Only 16 of the listed crystals were compared, so the rest are unchecked, as are films of Sb, Bi and compounds.", "properties": {"work of adhesion": {"bar": "missed, with an error in a change of 0.73 J/m² where at most 0.45 was allowed, and 73% of signs right where 80% were needed", "least_change_taken_as_resolved": "0.8 J/m²"}}, "failed": {"a work of adhesion's change between two substrates": "an error in a change of 0.68 J/m², against a bar of 0.45 and 0.60 for predicting no change"}}, "warnings": ["A barrier below about 1 eV may be no barrier at all, since r²SCAN's Fermi level stops near its own conduction edge, which lies up to 0.8 eV below HSE06's.", "The film is perfectly ordered, and none of its elements is let gather at a face. Its contact angle is only formal."], "work_of_adhesion_J_per_m2": 0.79, "work_to_part_J_per_m2": 0.79, "work_to_part_before_sides_relax_J_per_m2": 1.06, "work_to_part_by_PET_MAD_J_per_m2": 0.44, "given_back_as_sides_relax_J_per_m2": {"film": 0.1, "ceramic": 0.17}, "contact_angle_degrees": 116, "metal_surface_energy_J_per_m2": 1.41, "ceramic_surface_energy_mean_of_both_faces_J_per_m2": 0.88, "first_layer_above_highest_ceramic_atom_angstrom": 2.33, "first_layer_to_nearest_ceramic_atom": {"Au–O": {"least_angstrom": 2.93, "mean_angstrom": 3.15, "film_atoms": 4, "film_atoms_near_the_least": 3, "near_means_within_angstrom": 0.35}, "Au–Ga": {"least_angstrom": 2.58, "mean_angstrom": 3.25, "film_atoms": 4, "film_atoms_near_the_least": 1, "near_means_within_angstrom": 0.35}, "Cu–O": {"least_angstrom": 2.27, "mean_angstrom": 2.3, "film_atoms": 4, "film_atoms_near_the_least": 4, "near_means_within_angstrom": 0.35}, "Cu–Ga": {"least_angstrom": 3.02, "mean_angstrom": 3.04, "film_atoms": 4, "film_atoms_near_the_least": 4, "near_means_within_angstrom": 0.35}}, "in_the_top_angstrom_of_a_cell_of_the_bare_face": "2 O and 2 Ga", "area_angstrom2": 52.7, "film_principal_strains": [0.0182, 0.0027], "angle_as_laid_between_film_shortest_in_plane_bond_and_face_shortest_repeat_degrees": 32.5, "k_mesh": [4, 3, 1], "electron_barrier_with_HSE06_edges_eV": 0.65, "ceramic_HSE06_gap_on_its_mesh_eV": 4.26, "barrier_range_over_the_middle_atoms_eV": 0.56, "barrier_definition": "The bulk's HSE06 conduction edge, lined up on the electrostatic potential at the slab's middle atoms, less the slab's r²SCAN+rVV10 Fermi level. The range is the span of those atoms' line-ups. That span is between single sites of a thin, relaxed slab, and isn't the mean's error. In 173 test designs the innermost atoms alone moved the mean by at most about 0.25 eV.", "bulk_HSE06_and_r2SCAN_edges_seconds_on_16_CPUs": 66, "crystals": ["Ga₂O₃ is indexed in C2/m, with a = 12.210 Å, b = 3.032 Å, c = 5.794 Å, β = 103.8°, as DFT relaxed it.", "CuAu is indexed in P4/mmm, with a = 2.845 Å, c = 3.533 Å, as DFT relaxed it. It started from the Crystallography Open Database's entry 9004223, which PET-MAD relaxed first."], "structure_relaxed_by_PET_MAD": {"cell_angstrom": [[0.0, 5.794, 0.0], [-9.097, 0.0, 0.0], [0.0, 0.0, 30.137]], "elements": ["O", "O", "O", "O", "O", "O", "Ga", "Ga", "Ga", "Ga", "Ga", "Ga", "O", "O", "O", "O", "O", "O", "Ga", "Ga", "Ga", "Ga", "Ga", "Ga", "O", "O", "O", "O", "O", "O", "O", "O", "O", "O", "O", "O", "Ga", "Ga", "Ga", "Ga", "Ga", "Ga", "O", "O", "O", "O", "O", "O", "Ga", "Ga", "Ga", "Ga", "Ga", "Ga", "O", "O", "O", "O", "O", "O", "Cu", "Cu", "Cu", "Cu", "Au", "Au", "Au", "Au", "Cu", "Cu", "Cu", "Cu", "Au", "Au", "Au", "Au", "Cu", "Cu", "Cu", "Cu", "Au", "Au", "Au", "Au", "Cu", "Cu", "Cu", "Cu", "Au", "Au", "Au", "Au"], "positions_angstrom": [[-6.066, 5.622, 5.5], [-3.034, 5.622, 5.5], [-0.001, 5.622, 5.5], [-6.063, 3.113, 5.521], [-3.031, 3.113, 5.521], [-9.095, 3.113, 5.521], [-4.549, 4.37, 5.765], [-1.517, 4.37, 5.765], [-7.582, 4.37, 5.765], [-6.063, 1.465, 6.404], [-3.031, 1.465, 6.404], [-9.096, 1.465, 6.404], [-4.548, 1.456, 7.475], [-1.515, 1.456, 7.475], [-7.58, 1.456, 7.475], [-4.548, 4.403, 7.658], [-1.515, 4.403, 7.658], [-7.58, 4.403, 7.658], [-6.064, 4.366, 8.669], [-3.032, 4.366, 8.669], [-9.096, 4.366, 8.669], [-4.548, 1.556, 9.451], [-1.516, 1.556, 9.451], [-7.581, 1.556, 9.451], [-6.064, 2.764, 9.529], [-3.032, 2.764, 9.529], [0.0, 2.764, 9.529], [-6.064, 0.158, 9.618], [-3.032, 0.158, 9.618], [0.0, 0.158, 9.618], [-4.525, 1.332, 11.484], [-1.537, 1.332, 11.484], [-7.582, 1.319, 11.467], [-4.525, 4.53, 11.569], [-1.538, 4.53, 11.568], [-7.582, 4.543, 11.548], [-6.053, 5.734, 11.607], [-3.032, 5.75, 11.628], [-0.013, 5.735, 11.607], [-4.511, 2.924, 12.427], [-1.551, 2.924, 12.428], [-7.582, 2.923, 12.368], [-6.058, 2.895, 13.41], [-3.031, 2.895, 13.565], [-9.104, 2.895, 13.416], [-6.04, 0.046, 13.568], [-3.029, 0.041, 13.652], [-0.026, 0.045, 13.572], [-4.562, 0.023, 14.656], [-1.5, 0.022, 14.661], [-7.579, 0.027, 14.556], [-6.099, 2.916, 15.289], [-3.038, 2.914, 15.502], [-9.061, 2.916, 15.297], [-4.629, 4.208, 15.624], [-1.438, 4.208, 15.637], [-7.58, 4.194, 15.456], [-4.631, 1.62, 15.646], [-1.433, 1.617, 15.66], [-7.578, 1.643, 15.48], [-9.96, 7.242, 17.863], [-14.437, 7.236, 17.88], [-9.957, 4.335, 17.869], [-14.442, 4.341, 17.883], [-12.194, 5.787, 18.122], [-16.736, 5.788, 18.074], [-12.198, 8.689, 18.13], [-16.736, 8.685, 18.096], [-12.177, 7.23, 20.298], [-16.723, 7.23, 20.257], [-12.178, 4.344, 20.299], [-16.723, 4.343, 20.257], [-9.875, 5.789, 20.139], [-14.433, 5.789, 20.155], [-9.876, 8.684, 20.159], [-14.427, 8.684, 20.168], [-9.478, 7.235, 22.421], [-14.026, 7.235, 22.421], [-9.478, 4.338, 22.421], [-14.026, 4.338, 22.421], [-11.752, 5.786, 22.421], [-16.3, 5.786, 22.421], [-11.752, 8.684, 22.421], [-16.3, 8.684, 22.421], [-11.267, 7.235, 24.637], [-15.815, 7.235, 24.637], [-11.267, 4.338, 24.637], [-15.815, 4.338, 24.637], [-8.993, 5.786, 24.637], [-13.541, 5.786, 24.637], [-8.993, 8.684, 24.637], [-13.541, 8.684, 24.637]]}, "structure_relaxed_by_DFT": {"cell_angstrom": [[0.0, 5.794, 0.0], [-9.097, 0.0, 0.0], [0.0, 0.0, 30.137]], "elements": ["O", "O", "O", "O", "O", "O", "Ga", "Ga", "Ga", "Ga", "Ga", "Ga", "O", "O", "O", "O", "O", "O", "Ga", "Ga", "Ga", "Ga", "Ga", "Ga", "O", "O", "O", "O", "O", "O", "O", "O", "O", "O", "O", "O", "Ga", "Ga", "Ga", "Ga", "Ga", "Ga", "O", "O", "O", "O", "O", "O", "Ga", "Ga", "Ga", "Ga", "Ga", "Ga", "O", "O", "O", "O", "O", "O", "Cu", "Cu", "Cu", "Cu", "Au", "Au", "Au", "Au", "Cu", "Cu", "Cu", "Cu", "Au", "Au", "Au", "Au", "Cu", "Cu", "Cu", "Cu", "Au", "Au", "Au", "Au", "Cu", "Cu", "Cu", "Cu", "Au", "Au", "Au", "Au"], "positions_angstrom": [[-6.066, 5.622, 5.5], [-3.034, 5.622, 5.5], [-0.001, 5.622, 5.5], [-6.063, 3.113, 5.521], [-3.031, 3.113, 5.521], [-9.095, 3.113, 5.521], [-4.549, 4.37, 5.765], [-1.517, 4.37, 5.765], [-7.582, 4.37, 5.765], [-6.063, 1.465, 6.404], [-3.031, 1.465, 6.404], [-9.096, 1.465, 6.404], [-4.548, 1.456, 7.475], [-1.515, 1.456, 7.475], [-7.58, 1.456, 7.475], [-4.548, 4.403, 7.658], [-1.515, 4.403, 7.658], [-7.58, 4.403, 7.658], [-6.064, 4.366, 8.669], [-3.032, 4.366, 8.669], [-9.096, 4.366, 8.669], [-4.548, 1.556, 9.451], [-1.516, 1.556, 9.451], [-7.581, 1.556, 9.451], [-6.064, 2.764, 9.529], [-3.032, 2.764, 9.529], [0.0, 2.764, 9.529], [-6.064, 0.158, 9.618], [-3.032, 0.158, 9.618], [0.0, 0.158, 9.618], [-4.527, 1.334, 11.459], [-1.54, 1.334, 11.458], [-7.583, 1.32, 11.439], [-4.526, 4.523, 11.537], [-1.542, 4.523, 11.535], [-7.583, 4.534, 11.506], [-6.055, 5.727, 11.611], [-3.034, 5.746, 11.639], [-0.013, 5.727, 11.611], [-4.511, 2.925, 12.43], [-1.559, 2.925, 12.427], [-7.584, 2.924, 12.362], [-6.062, 2.896, 13.385], [-3.034, 2.895, 13.547], [-9.107, 2.896, 13.385], [-6.046, 0.043, 13.531], [-3.034, 0.039, 13.621], [-0.027, 0.043, 13.533], [-4.572, 0.023, 14.638], [-1.499, 0.023, 14.641], [-7.584, 0.025, 14.539], [-6.107, 2.915, 15.278], [-3.039, 2.915, 15.522], [-9.062, 2.915, 15.277], [-4.644, 4.21, 15.584], [-1.428, 4.21, 15.593], [-7.585, 4.189, 15.397], [-4.648, 1.619, 15.605], [-1.424, 1.619, 15.613], [-7.585, 1.645, 15.42], [-9.958, 7.224, 17.802], [-14.436, 7.236, 17.809], [-9.955, 4.374, 17.803], [-14.44, 4.363, 17.811], [-12.2, 5.797, 18.121], [-16.738, 5.797, 18.047], [-12.193, 8.699, 18.107], [-16.744, 8.696, 18.063], [-12.248, 7.248, 20.27], [-16.785, 7.239, 20.229], [-12.249, 4.344, 20.272], [-16.785, 4.352, 20.229], [-9.916, 5.796, 20.078], [-14.486, 5.797, 20.076], [-9.918, 8.693, 20.077], [-14.487, 8.693, 20.08], [-9.441, 7.243, 22.348], [-13.99, 7.243, 22.348], [-9.441, 4.346, 22.348], [-13.99, 4.346, 22.348], [-11.715, 5.794, 22.348], [-16.264, 5.794, 22.348], [-11.715, 8.691, 22.348], [-16.264, 8.691, 22.348], [-11.231, 7.243, 24.564], [-15.779, 7.243, 24.564], [-11.231, 4.346, 24.564], [-15.779, 4.346, 24.564], [-8.956, 5.794, 24.564], [-13.505, 5.794, 24.564], [-8.956, 8.691, 24.564], [-13.505, 8.691, 24.564]]}, "run_times": ["search of a film's placings with PET-MAD (92 atoms): 52 s on 16 vCPUs (AMD EPYC).", "r²SCAN+rVV10 relaxation of a slab, 5 runs (32 to 92 atoms): 67 to 336 s each on 16 vCPUs (AMD EPYC, Intel Xeon).", "r²SCAN+rVV10 levels of a slab (92 atoms): 73 s on 16 vCPUs (AMD EPYC)."]}